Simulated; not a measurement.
{"formula": "Mg5Cu4Ag", "space_group": "P4/mmm", "property": "optical response and colour of a metal", "method": {"name": "r²SCAN", "program": "dft", "known_error": "In our tests on 21 metals, its reflectance near 633 nm missed the measured one by 4 percentage points in the median, but by 19 to 28 in copper, TiN and AuAl₂, and in an earlier test by 38 in VN."}, "notes": ["The spectrum is that of independent particles, without local fields or spin–orbit coupling. The free electrons' damping isn't calculated, but taken as 0.1 eV. The transitions between bands are smeared by 0.1 eV, and their lifetimes, which would smooth peaks and dips, are left out.", "A reflectance is a flat surface's at normal incidence, and the colour is that of its mirror reflection in daylight. They and ε are means over polarisations. The film is free-standing and has that mean ε, and the sunlight is AM1.5G. The sphere is far smaller than the wavelength, and a value for a range is a mean over photon energy. The dip is the lowest clear local minimum from 390 to 750 nm, and its place is only rough.", "r²SCAN puts the filled d bands of Cu too high, so any transitions from them begin too low, in a true metal by some tenths of an eV.", "The lowest plasmon is taken as the first energy at which ε₁ rises through zero with an ε₂ under 2, or under 5 if that zero is sharp. The strongest peak of energy loss can lie far higher. Over 8 eV ε₁ often grazes zero, so the plasmon can be many eV wide, and another zero could have counted. Its energy hasn't been tested against measurement."], "values": {"unscreened_plasma_energy_of_free_electrons_eV": 8.25, "least_unscreened_plasma_energy_over_polarisations_eV": 7.93, "polarisation_of_plasmon_and_onset": "none, as they are those of the mean ε", "lowest_plasmon_eV": 11.52, "interband_onset_eV": null, "reflectance_percent": {"450 nm": 82, "550 nm": 83, "633 nm": 74, "650 nm": 72}, "permittivity_at_633_nm": {"ε1": -20, "ε2": 25}, "dip_in_reflectance": {"wavelength_nm": 690, "reflectance_percent": 69}, "interband_ε2": {"0.5 eV": 22, "0.75 eV": 24, "1 eV": 14, "1.25 eV": 12, "1.5 eV": 15, "2 eV": 22, "3 eV": 4.1, "5 eV": 3.0}, "plasmonic_quality_−ε1/ε2_at_633_nm": 0.81, "colour_CIELAB": {"L*": 92, "a*": -4, "b*": 0, "C*": 4}, "sunlight_absorbed_by_an_opaque_piece_percent": 18, "daylight_through_a_10_nm_film_percent": 21, "width_of_hyperbolic_range_eV": 0.0, "absorption_of_a_small_sphere_in_water_um2_per_um3": {"400 to 700 nm": 11, "700 to 1350 nm": 3.0}, "mean_interband_ε2_from_800_to_2500_nm": 17}, "structure": {"cell": {"a": 3.133, "c": 16.044}, "sites": [["Mg", "1a", 0, 0, 0], ["Mg", "2g", 0, 0, 0.1934], ["Mg", "2g", 0, 0, 0.3875], ["Cu", "2h", 0.5, 0.5, 0.097], ["Cu", "2h", 0.5, 0.5, 0.2892], ["Ag", "1d", 0.5, 0.5, 0.5]], "relaxed_in": "r²SCAN", "starting_structure": "a calculated one from the Alexandria database"}, "ground_state": {"method": "r²SCAN", "program": "dft", "energy_above_hull_meV_per_atom": 43, "magnetic_order": "none"}, "notes_on_the_results": {"notes": ["The free electrons' plasma energy is 8.25 eV (8.4 across c and 7.9 along c). With the transitions between bands, the lowest plasmon lies at 11.52 eV, where the mean ε₁ rises through zero and ε₂, with the free electrons' part, is 0.93.", "Up to 8 eV, the mean ε₂ of the transitions between bands has local peaks of 24 at 1.9 eV and 5.0 at 4.3 eV. It is already over 1 at 0.3 eV, the lowest energy that is looked at, so no onset is given. A clear window, in which it stays under 1 just above the plasmon, is looked for only where the plasmon lies under 5 eV.", "Between 0.5 and 5 eV, a small sphere of it in water absorbs with its most prominent peak at 1.76 eV, where its cross-section for each volume is 7.3 μm² per μm³ and ε is −14 + 20i for the polarisation that absorbs most. By 5 eV that cross-section has risen further, to 178. The sphere's plasmon needs ε₁ near −3.5 and a small ε₂."]}, "run_times": {"this_property": ["r²SCAN single point with independent-particle optics (10 atoms, 392 k-points, 123 bands, k·p interpolation between the k-points): 1.7 min on 4 vCPUs (AMD EPYC)."]}}